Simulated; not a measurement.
{"formula": "SrSc5In3", "space_group": "P6_3/mcm", "property": "magnetic moments under pressure", "method": {"name": "r²SCAN, from cells of slightly less and more volume with the shape and atoms relaxed, at 0 K", "program": "dft", "known_error": "In our tests of r²SCAN on three strongly magnetic metals, the net moment's fall with pressure was within 12% of the measured one in two of them, but three times too small in YFe₂, and in 29 crystals whose d ln m/d ln V was 1 or more, another meta-GGA found no magnetic order in half, and typically differed by a factor of two in the rest."}, "notes": ["The remaining notes are on the crystal's structure and ground state.", "r²SCAN can give a metal moments that are too large, or that the real one lacks, and can choose the wrong order."], "caution": "The crystal's structure or ground state is in some doubt; see the notes after the results.", "values": {"log_moment_slope_with_log_volume": 0.31, "hydrostatic_bulk_modulus_GPa": 57.2}, "structure": {"cell": {"a": 8.913, "c": 6.516}, "sites": [["Sc", "4d", "1/3", "2/3", 0], ["Sc", "6g", 0.3398, 0, 0.25], ["Sr", "2b", 0, 0, 0], ["In", "6g", 0.6608, 0, 0.25]], "relaxed_in": "r²SCAN", "starting_structure": "a guess, made by putting other elements into a known structure and scaling its cell"}, "ground_state": {"method": "r²SCAN", "program": "dft", "energy_above_hull_meV_per_atom": 108, "magnetic_order": "ferromagnetic", "kind_of_order_is_decided_in_this_method": false}, "notes_on_the_results": {"notes": ["With 2% less and more volume (steps of 0.02 in ln V), and the shape and atoms relaxed, in the same magnetic order, the pressure changes by +1.19 and −1.10 GPa, which is a bulk modulus of 57.2 GPa. Each 1% of volume changes a by 0.28% and c by 0.44%.", "The integral of the spin density's size, which is 0.26 μB per atom, changes by −0.58% when squeezed and by +0.67% when stretched, so d ln m/d ln V is 0.31. The net moment changes by −0.002 and +0.004 μB per formula unit.", "The remaining notes are on the crystal's structure and ground state.", "The magnetic order is undecided, since the lowest states are too close to rank with confidence."]}, "run_times": {"this_property": ["r²SCAN relaxation in a fixed cell, 5 runs (18 atoms, 288 k-points, spin-polarised): from 26 s (2 steps) to 1.7 min (3 steps) on 16 vCPUs, summing to 5.8 min."]}}